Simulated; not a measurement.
{"formula": "Mo4Rh3Ir2", "space_group": "C2/m", "property": "optical response and colour of a metal", "method": {"name": "r²SCAN", "program": "dft", "known_error": "In our tests on 21 metals, its reflectance near 633 nm missed the measured one by 4 percentage points in the median, but by 19 to 28 in copper, TiN and AuAl₂, and in an earlier test by 38 in VN."}, "notes": ["The spectrum is that of independent particles, without local fields or spin–orbit coupling. The free electrons' damping isn't calculated, but taken as 0.1 eV. The transitions between bands are smeared by 0.1 eV, and their lifetimes, which would smooth peaks and dips, are left out.", "A reflectance is a flat surface's at normal incidence, and the colour is that of its mirror reflection in daylight. They and ε are means over polarisations. The film is free-standing and has that mean ε, and the sunlight is AM1.5G. The sphere is far smaller than the wavelength, and a value for a range is a mean over photon energy.", "The lowest plasmon is taken as the first energy at which ε₁ rises through zero with an ε₂ under 2, or under 5 if that zero is sharp."], "structure": {"cell": {"a": 8.676, "b": 3.875, "c": 8.217, "beta": 108.54}, "sites": [["Mo", "4i", 0.0058, 0, 0.3326], ["Mo", "4i", 0.332, 0, 0.1076], ["Rh", "2a", 0, 0, 0], ["Rh", "4i", 0.3331, 0, 0.4424], ["Ir", "4i", 0.3333, 0, 0.7797]], "relaxed_in": "r²SCAN", "starting_structure": "a calculated one from the Alexandria database"}, "values": {"unscreened_plasma_energy_of_free_electrons_eV": 4.95, "least_unscreened_plasma_energy_over_polarisations_eV": 4.02, "polarisation_of_plasmon_and_onset": "in the direction in which the crystal conducts best", "lowest_plasmon_eV": null, "interband_onset_eV": null, "reflectance_percent": {"450 nm": 67, "550 nm": 67, "633 nm": 68, "650 nm": 68}, "permittivity_at_633_nm": {"ε1": -7.2, "ε2": 43}, "interband_ε2": {"0.5 eV": 144, "0.75 eV": 99, "1 eV": 73, "1.25 eV": 58, "1.5 eV": 51, "2 eV": 42, "3 eV": 28, "5 eV": 9.8}, "plasmonic_quality_−ε1/ε2_at_633_nm": 0.17, "colour_CIELAB": {"L*": 86, "a*": 0, "b*": 1, "C*": 1}, "sunlight_absorbed_by_an_opaque_piece_percent": 29, "daylight_through_a_10_nm_film_percent": 9, "width_of_hyperbolic_range_eV": 0.0, "absorption_of_a_small_sphere_in_water_um2_per_um3": {"400 to 700 nm": 7.3, "700 to 1350 nm": 2.5}, "mean_interband_ε2_from_800_to_2500_nm": 79}, "ground_state": {"method": "r²SCAN", "program": "dft", "energy_above_hull_meV_per_atom": 74, "magnetic_order": "none"}, "notes_on_the_results": {"notes": ["The free electrons' plasma energy is 4.95 eV (5.4 along b, 5.3 nearly perpendicular to the ab plane and 4.0 at 3° from a). The plasmon is given for light polarised in the direction in which the crystal conducts best. That polarisation's ε₁ first rises through zero at 9.91 eV, but with an ε₂ of 2.0 that is too damped to count as a plasmon. With such a loss a zero counts only if its width is under a fifth of its energy, and this one's width is 3.98 eV. That polarisation has no plasmon up to 24 eV.", "For light polarised in the direction in which the crystal conducts best, the ε₂ of the transitions between bands is already over 1 at 0.3 eV, the lowest energy that is looked at, so no onset is given.", "At 633 nm, by axis, ε is −12 + 39i at 29° from c, −10 + 47i along b and 0.21 + 44i at 10° from a. Depending on the polarisation, the reflectance runs from 66 to 70%, a contrast of 4 points.", "The absorption of a small sphere of it in water has no strong, clear peak between 0.5 and 5 eV, but rises to 39 μm² per μm³ by 5 eV. The sphere's plasmon needs ε₁ near −3.5 and a small ε₂.", "From 1.44 eV to 1.97 eV, ε₁ is negative for one polarisation and positive for another. But to count as hyperbolic it has to be larger in size than ε₂ in both, and no such range is 0.05 eV wide. Within that stretch it comes nearest at 1.64 eV, where ε is −17 + 46i nearly perpendicular to the ab plane and 1.1 + 47i at 6° from a."]}, "run_times": {"this_property": ["r²SCAN single point with independent-particle optics (9 atoms, 540 k-points, 159 bands, k·p interpolation between the k-points): 65 s on 16 vCPUs (AMD EPYC)."]}}